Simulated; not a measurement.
{"formula": "YScAg2Ge2", "space_group": "P3m1", "property": "orbital make-up of the electronic states", "method": {"name": "r²SCAN, with Löwdin's projections of the states", "program": "our DFT code", "known_error": "In our tests on 61 crystals, our DFT code and VASP agreed within 0.05 eV on a centre and 1 point on a share nine times in ten, but another choice of orbitals often changes a share by 10 to 60% of itself, and typically moves a centre by 0.1 eV, or by 0.3 for an early metal's d and 0.7 for a metal's p."}, "notes": ["Our DFT code projects the states on free atoms' orbitals, made orthogonal by Löwdin's method, and our own script averages over energy, so counts and shares are approximate.", "A shell's centre is the mean energy of the middle 80% of its filled states, over all its element's atoms, and its marks are the means around their 10% and 90% points. Its count includes its share of the bonds, so a formally empty shell has one too.", "Energies are from the Fermi level, and states are counted down to −12 eV, or −17 for Y 4d, Sc 3d, Ge 4s and Ge 4p. A shell may have gaps between its marks, so its centre is a mean and needn't be a level. Weight in a distant band can pull a mark far out, and the centre too.", "Densities of states are of both spins, and are converged to about 5%, except beside narrow peaks and in dips. Those at the Fermi level are averaged over about 0.1 eV, so beside a steep edge they take in its tail.", "The rest of the states lies in shells that aren't named, such as most elements' outer s, or in no orbital, as between the atoms. Most metals' empty p shells aren't projected on, so their neighbours' counts and shares take in part of that weight.", "The d shells of Y and Sc are wide enough to take in part of the neighbours' states, so their weight in the filled states and at the Fermi level can be too high."], "structure": {"cell": {"a": 4.405, "c": 7.11}, "sites": [["Y", "1a", 0, 0, 0], ["Sc", "1a", 0, 0, 0.4994], ["Ag", "1b", "1/3", "2/3", 0.3055], ["Ag", "1c", "2/3", "1/3", 0.7718], ["Ge", "1b", "1/3", "2/3", 0.6935], ["Ge", "1c", "2/3", "1/3", 0.2104]], "relaxed_in": "r²SCAN", "starting_structure": "a calculated one from the Open Quantum Materials Database"}, "values": {"filled_shells": {"Y 4d": {"electrons_per_atom": 2.1, "centre_eV": -2.95, "lower_mark_eV": -7.9, "upper_mark_eV": -1.0}, "Sc 3d": {"electrons_per_atom": 1.8, "centre_eV": -2.49, "lower_mark_eV": -6.8, "upper_mark_eV": -0.8}, "Ag 4d": {"electrons_per_atom": 9.7, "centre_eV": -5.91, "lower_mark_eV": -6.4, "upper_mark_eV": -4.8}, "Ge 4s": {"electrons_per_atom": 1.5, "centre_eV": -9.26, "lower_mark_eV": -10.2, "upper_mark_eV": -4.4}, "Ge 4p": {"electrons_per_atom": 3.4, "centre_eV": -3.02, "lower_mark_eV": -6.2, "upper_mark_eV": -1.3}}, "states_at_the_fermi_level_per_eV_per_atom": 0.12, "mean_states_per_eV_per_atom_in_ranges_from_the_fermi_level": {"−1.5 to 0 eV": 0.29, "−0.3 to 0 eV": 0.058, "0 to 0.3 eV": 0.32, "0 to 1.5 eV": 0.69}, "shares_at_the_fermi_level_percent": {"Sc 3d": 40, "Y 4d": 28, "Ge 4p": 15, "Ag 4d": 7, "Ge 4s": 1, "the rest": 9}, "states_at_the_fermi_level_per_eV_per_atom_of_its_element": {"Y 4d": 0.2, "Sc 3d": 0.29, "Ag 4d": 0.026, "Ge 4s": 0.002, "Ge 4p": 0.052}}, "ground_state": {"method": "r²SCAN", "program": "our DFT code", "energy_above_hull_meV_per_atom": 58, "magnetic_order": "none"}, "notes_on_the_results": {"notes": ["Within 1.5 eV of the Fermi level the density of states, per eV and atom and averaged over about 0.1 eV, is highest (1.11) at the upper end of that range. Within 1.5 eV of the Fermi level it is lowest (0.051) at −0.15 eV."]}, "run_times": {"this_property": ["Our DFT code, r²SCAN single point with density of states (6 atoms, 405 k-points, 2,890-point k-mesh for the density of states): 20 s on 16 vCPUs (AMD EPYC)."]}}